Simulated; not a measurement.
{"material": "amorphous Sc₀.₉Y₀.₁O₁.₅ on 4H-SiC", "family": "amorphous insulators on GaN and silicon carbide", "design": {"channel": "4H-SiC", "host": "Sc", "guest": "Y", "share": 0.1, "nitrogen": 0}, "what": "one periodic stack of amorphous Sc₀.₉Y₀.₁O₁.₅ and 4H-SiC(0001), with two interfaces", "formula": "Sc36Y4C120H24O72Si120", "method": "Quenched from the melt with the learned potential PET-MAD, and partly relaxed in r²SCAN with the channel's inner planes held. The barriers use this stack's line-up, HSE06 edges for the channel, and dielectric-dependent PBE0 edges for the vibrating glass. The channel is two mirrored halves, whose backs are capped with hydrogen and face each other across a gap.", "check_against_measurements": {"summary": "Barriers for holes were compared with 18 photoemission values from three groups, mostly of simple oxides on GaN. A change of insulator within one group's values was 0.63 eV off, against 1.03 eV for predicting no change, but among the metal oxides alone it was hardly better than predicting no change. Barriers for electrons failed the same check (1.6 eV off, no better than no change), and oxynitrides, the interface's own dipole and the other properties are unchecked.", "properties": {"barrier for holes": {"bar": "missed, with an error in a change of 0.63 eV, where 0.5 was allowed and predicting no change gives 1.03", "least_change_taken_as_resolved": "0.65 eV"}}, "failed": {"barrier for electrons": "an error in a change of 1.63 eV, against a bar of 0.50 and 1.60 for predicting no change"}}, "known_limit": "Against 12 measured cases on GaN and SiC, ten of this method's conduction edges were within about 0.8 eV, as often high as low. MgO's was about 3 eV too low, and that of an oxide of Al and Ti 1.5 eV too high. So a change in the barrier for electrons between insulators was no better than predicting none.", "caveats": ["By our own rule, a cell is partly crystallised if its cations' strongest Bragg peak is over half a perfect crystal's. Glassy ones have 0.15 to 0.4 of it, and some lie between.", "The hybrid's gaps of these glasses can miss those of real films by about 2 eV either way. Silica's is 9.9 eV against a measured 8.9 (Afanas'ev and Stesmans, 2000), and MgO's barriers on GaN are 2.3 eV for holes and 0.1 for electrons, against a measured 1.2 and 2.8 (Supardan and colleagues, 2019)."], "quench_ps": 13.8, "partly_crystallised": false, "strongest_bragg_peak_of_the_cations": 0.365, "barriers_ev": {"electrons": 0.694, "holes": 2.127}, "r2scan_gap_at_one_k_point_ev": 2.077, "largest_force_left_ev_angstrom": 0.102, "structure_from_learned_potential": {"lattice_angstrom": [[9.228, 5.328, 0.0], [-9.228, 5.328, 0.0], [0.0, 0.0, 43.798]], "sites_fractional": [["Si", 0.0001, 0.5016, 0.6275], ["Si", 0.1673, 0.8353, 0.6257], ["Si", 0.0028, 0.0049, 0.6257], ["Si", 0.1723, 0.3344, 0.6261], ["Si", 0.3323, 0.6659, 0.6267], ["Si", 0.3354, 0.1685, 0.6244], ["Si", 0.5018, 0.5055, 0.6256], ["Si", 0.6687, 0.8383, 0.6257], ["Si", 0.5016, 0.0017, 0.6254], ["Si", 0.6661, 0.3393, 0.6264], ["Si", 0.8363, 0.6719, 0.6265], ["Si", 0.833, 0.1715, 0.627], ["C", 0.1662, 0.6671, 0.6123], ["C", 0.3345, 0.0004, 0.6111], ["C", 0.1686, 0.1683, 0.6107], ["C", 0.3352, 0.5027, 0.6111], ["C", 0.5001, 0.8337, 0.6118], ["C", 0.5013, 0.3383, 0.6113], ["C", 0.6697, 0.6715, 0.6118], ["C", 0.834, 0.0049, 0.6119], ["C", 0.6669, 0.1713, 0.6119], ["C", 0.8353, 0.5039, 0.6123], ["C", 0.0014, 0.8361, 0.6115], ["C", 0.0024, 0.3358, 0.613], ["Si", 0.1663, 0.6663, 0.5687], ["Si", 0.3333, 0.9997, 0.5681], ["Si", 0.1669, 0.167, 0.5681], ["Si", 0.3336, 0.5004, 0.5683], ["Si", 0.4998, 0.833, 0.5685], ["Si", 0.5003, 0.3344, 0.5682], ["Si", 0.6673, 0.6676, 0.5684], ["Si", 0.8333, 0.001, 0.5685], ["Si", 0.6668, 0.1677, 0.5685], ["Si", 0.8339, 0.5008, 0.5687], ["Si", 0.0001, 0.8336, 0.5684], ["Si", 0.0003, 0.3338, 0.569], ["C", 0.1667, 0.5, 0.554], ["C", 0.3333, 0.8333, 0.554], ["C", 0.1667, 1.0, 0.554], ["C", 0.3333, 0.3333, 0.554], ["C", 0.5, 0.6667, 0.554], ["C", 0.5, 0.1667, 0.554], ["C", 0.6667, 0.5, 0.554], ["C", 0.8333, 0.8333, 0.554], ["C", 0.6667, 1.0, 0.554], ["C", 0.8333, 0.3333, 0.554], ["C", 0.0, 0.6667, 0.554], ["C", 0.0, 0.1667, 0.554], ["Si", 0.1667, 0.5, 0.5107], ["Si", 0.3333, 0.8333, 0.5107], ["Si", 0.1667, 1.0, 0.5107], ["Si", 0.3333, 0.3333, 0.5107], ["Si", 0.5, 0.6667, 0.5107], ["Si", 0.5, 0.1667, 0.5107], ["Si", 0.6667, 0.5, 0.5107], ["Si", 0.8333, 0.8333, 0.5107], ["Si", 0.6667, 1.0, 0.5107], ["Si", 0.8333, 0.3333, 0.5107], ["Si", 0.0, 0.6667, 0.5107], ["Si", 0.0, 0.1667, 0.5107], ["C", 0.1667, 0.6667, 0.4963], ["C", 0.3333, 0.0, 0.4963], ["C", 0.1667, 0.1667, 0.4963], ["C", 0.3333, 0.5, 0.4963], ["C", 0.5, 0.8333, 0.4963], ["C", 0.5, 0.3333, 0.4963], ["C", 0.6667, 0.6667, 0.4963], ["C", 0.8333, 0.0, 0.4963], ["C", 0.6667, 0.1667, 0.4963], ["C", 0.8333, 0.5, 0.4963], ["C", 0.0, 0.8333, 0.4963], ["C", 0.0, 0.3333, 0.4963], ["Si", 0.1667, 0.6667, 0.4532], ["Si", 0.3333, 0.0, 0.4532], ["Si", 0.1667, 0.1667, 0.4532], ["Si", 0.3333, 0.5, 0.4532], ["Si", 0.5, 0.8333, 0.4532], ["Si", 0.5, 0.3333, 0.4532], ["Si", 0.6667, 0.6667, 0.4532], ["Si", 0.8333, 0.0, 0.4532], ["Si", 0.6667, 0.1667, 0.4532], ["Si", 0.8333, 0.5, 0.4532], ["Si", 0.0, 0.8333, 0.4532], ["Si", 0.0, 0.3333, 0.4532], ["C", 1.0, 0.5, 0.439], ["C", 0.1667, 0.8333, 0.439], ["C", 0.0, 0.0, 0.439], ["C", 0.1667, 0.3333, 0.439], ["C", 0.3333, 0.6667, 0.439], ["C", 0.3333, 0.1667, 0.439], ["C", 0.5, 0.5, 0.439], ["C", 0.6667, 0.8333, 0.439], ["C", 0.5, 1.0, 0.439], ["C", 0.6667, 0.3333, 0.439], ["C", 0.8333, 0.6667, 0.439], ["C", 0.8333, 0.1667, 0.439], ["Si", 1.0, 0.5, 0.3957], ["Si", 0.1667, 0.8333, 0.3957], ["Si", 0.0, 0.0, 0.3957], ["Si", 0.1667, 0.3333, 0.3957], ["Si", 0.3333, 0.6667, 0.3957], ["Si", 0.3333, 0.1667, 0.3957], ["Si", 0.5, 0.5, 0.3957], ["Si", 0.6667, 0.8333, 0.3957], ["Si", 0.5, 1.0, 0.3957], ["Si", 0.6667, 0.3333, 0.3957], ["Si", 0.8333, 0.6667, 0.3957], ["Si", 0.8333, 0.1667, 0.3957], ["C", 0.1667, 0.6667, 0.3813], ["C", 0.3333, 0.0, 0.3813], ["C", 0.1667, 0.1667, 0.3813], ["C", 0.3333, 0.5, 0.3813], ["C", 0.5, 0.8333, 0.3813], ["C", 0.5, 0.3333, 0.3813], ["C", 0.6667, 0.6667, 0.3813], ["C", 0.8333, 0.0, 0.3813], ["C", 0.6667, 0.1667, 0.3813], ["C", 0.8333, 0.5, 0.3813], ["C", 0.0, 0.8333, 0.3813], ["C", 0.0, 0.3333, 0.3813], ["H", 0.1667, 0.6667, 0.3569], ["H", 0.3333, 0.0, 0.3569], ["H", 0.1667, 0.1667, 0.3569], ["H", 0.3333, 0.5, 0.3569], ["H", 0.5, 0.8333, 0.3569], ["H", 0.5, 0.3333, 0.3569], ["H", 0.6667, 0.6667, 0.3569], ["H", 0.8333, 0.0, 0.3569], ["H", 0.6667, 0.1667, 0.3569], ["H", 0.8333, 0.5, 0.3569], ["H", 0.0, 0.8333, 0.3569], ["H", 0.0, 0.3333, 0.3569], ["Si", 0.9975, 0.4976, 0.999], ["Si", 0.1658, 0.8315, 0.9998], ["Si", 0.9968, 0.9958, 0.9999], ["Si", 0.1636, 0.3315, 0.9998], ["Si", 0.3314, 0.666, 0.999], ["Si", 0.3327, 0.1654, 0.9998], ["Si", 0.4949, 0.4976, 0.9994], ["Si", 0.6638, 0.831, 0.9993], ["Si", 0.4992, 0.9997, 0.9997], ["Si", 0.6668, 0.3348, 0.9998], ["Si", 0.8314, 0.6654, 0.9998], ["Si", 0.8327, 0.1655, 0.9991], ["C", 0.1655, 0.6649, 0.0138], ["C", 0.333, 0.9995, 0.0141], ["C", 0.1646, 0.1641, 0.0134], ["C", 0.33, 0.4987, 0.0139], ["C", 0.4987, 0.8326, 0.0136], ["C", 0.4979, 0.3327, 0.014], ["C", 0.6634, 0.6645, 0.0136], ["C", 0.831, 0.9975, 0.0136], ["C", 0.6663, 0.1663, 0.0137], ["C", 0.8326, 0.5003, 0.0141], ["C", 0.9983, 0.8315, 0.0143], ["C", 0.9981, 0.3312, 0.0142], ["Si", 0.1665, 0.6662, 0.0571], ["Si", 0.3335, 0.0, 0.0573], ["Si", 0.1662, 0.1661, 0.0572], ["Si", 0.3326, 0.4999, 0.0572], ["Si", 0.4997, 0.8332, 0.0571], ["Si", 0.4997, 0.3334, 0.0573], ["Si", 0.6661, 0.6662, 0.0572], ["Si", 0.8329, 0.9995, 0.0572], ["Si", 0.6668, 0.1667, 0.0571], ["Si", 0.8333, 0.5001, 0.0573], ["Si", 0.9996, 0.833, 0.0574], ["Si", 0.9996, 0.333, 0.0572], ["C", 0.1667, 0.5, 0.0717], ["C", 0.3333, 0.8333, 0.0717], ["C", 0.1667, 1.0, 0.0717], ["C", 0.3333, 0.3333, 0.0717], ["C", 0.5, 0.6667, 0.0717], ["C", 0.5, 0.1667, 0.0717], ["C", 0.6667, 0.5, 0.0717], ["C", 0.8333, 0.8333, 0.0717], ["C", 0.6667, 1.0, 0.0717], ["C", 0.8333, 0.3333, 0.0717], ["C", 0.0, 0.6667, 0.0717], ["C", 0.0, 0.1667, 0.0717], ["Si", 0.1667, 0.5, 0.115], ["Si", 0.3333, 0.8333, 0.115], ["Si", 0.1667, 1.0, 0.115], ["Si", 0.3333, 0.3333, 0.115], ["Si", 0.5, 0.6667, 0.115], ["Si", 0.5, 0.1667, 0.115], ["Si", 0.6667, 0.5, 0.115], ["Si", 0.8333, 0.8333, 0.115], ["Si", 0.6667, 1.0, 0.115], ["Si", 0.8333, 0.3333, 0.115], ["Si", 0.0, 0.6667, 0.115], ["Si", 0.0, 0.1667, 0.115], ["C", 0.1667, 0.6667, 0.1294], ["C", 0.3333, 0.0, 0.1294], ["C", 0.1667, 0.1667, 0.1294], ["C", 0.3333, 0.5, 0.1294], ["C", 0.5, 0.8333, 0.1294], ["C", 0.5, 0.3333, 0.1294], ["C", 0.6667, 0.6667, 0.1294], ["C", 0.8333, 0.0, 0.1294], ["C", 0.6667, 0.1667, 0.1294], ["C", 0.8333, 0.5, 0.1294], ["C", 0.0, 0.8333, 0.1294], ["C", 0.0, 0.3333, 0.1294], ["Si", 0.1667, 0.6667, 0.1725], ["Si", 0.3333, 0.0, 0.1725], ["Si", 0.1667, 0.1667, 0.1725], ["Si", 0.3333, 0.5, 0.1725], ["Si", 0.5, 0.8333, 0.1725], ["Si", 0.5, 0.3333, 0.1725], ["Si", 0.6667, 0.6667, 0.1725], ["Si", 0.8333, 0.0, 0.1725], ["Si", 0.6667, 0.1667, 0.1725], ["Si", 0.8333, 0.5, 0.1725], ["Si", 0.0, 0.8333, 0.1725], ["Si", 0.0, 0.3333, 0.1725], ["C", 1.0, 0.5, 0.1867], ["C", 0.1667, 0.8333, 0.1867], ["C", 0.0, 0.0, 0.1867], ["C", 0.1667, 0.3333, 0.1867], ["C", 0.3333, 0.6667, 0.1867], ["C", 0.3333, 0.1667, 0.1867], ["C", 0.5, 0.5, 0.1867], ["C", 0.6667, 0.8333, 0.1867], ["C", 0.5, 1.0, 0.1867], ["C", 0.6667, 0.3333, 0.1867], ["C", 0.8333, 0.6667, 0.1867], ["C", 0.8333, 0.1667, 0.1867], ["Si", 1.0, 0.5, 0.23], ["Si", 0.1667, 0.8333, 0.23], ["Si", 0.0, 0.0, 0.23], ["Si", 0.1667, 0.3333, 0.23], ["Si", 0.3333, 0.6667, 0.23], ["Si", 0.3333, 0.1667, 0.23], ["Si", 0.5, 0.5, 0.23], ["Si", 0.6667, 0.8333, 0.23], ["Si", 0.5, 1.0, 0.23], ["Si", 0.6667, 0.3333, 0.23], ["Si", 0.8333, 0.6667, 0.23], ["Si", 0.8333, 0.1667, 0.23], ["C", 0.1667, 0.6667, 0.2444], ["C", 0.3333, 0.0, 0.2444], ["C", 0.1667, 0.1667, 0.2444], ["C", 0.3333, 0.5, 0.2444], ["C", 0.5, 0.8333, 0.2444], ["C", 0.5, 0.3333, 0.2444], ["C", 0.6667, 0.6667, 0.2444], ["C", 0.8333, 0.0, 0.2444], ["C", 0.6667, 0.1667, 0.2444], ["C", 0.8333, 0.5, 0.2444], ["C", 0.0, 0.8333, 0.2444], ["C", 0.0, 0.3333, 0.2444], ["H", 0.1667, 0.6667, 0.2688], ["H", 0.3333, 0.0, 0.2688], ["H", 0.1667, 0.1667, 0.2688], ["H", 0.3333, 0.5, 0.2688], ["H", 0.5, 0.8333, 0.2688], ["H", 0.5, 0.3333, 0.2688], ["H", 0.6667, 0.6667, 0.2688], ["H", 0.8333, 0.0, 0.2688], ["H", 0.6667, 0.1667, 0.2688], ["H", 0.8333, 0.5, 0.2688], ["H", 0.0, 0.8333, 0.2688], ["H", 0.0, 0.3333, 0.2688], ["O", 0.8047, 0.3232, 0.8994], ["Sc", 0.6288, 0.6991, 0.8682], ["Y", 0.3273, 0.0168, 0.8686], ["O", 0.5035, 0.9986, 0.6629], ["Sc", 0.4706, 0.8397, 0.9297], ["O", 0.1437, 0.4819, 0.9085], ["O", 0.4878, 0.502, 0.9617], ["Sc", 0.9706, 0.4912, 0.7559], ["O", 0.6702, 0.8441, 0.6641], ["O", 0.3091, 0.8493, 0.7858], ["O", 0.4896, 0.1684, 0.7762], ["O", 0.8316, 0.5211, 0.719], ["Sc", 0.1406, 0.7105, 0.8101], ["Y", 0.1382, 0.4384, 0.7003], ["Sc", 0.6593, 0.8536, 0.7548], ["O", 0.6617, 0.0048, 0.7842], ["O", 0.3339, 0.3867, 0.7884], ["Sc", 0.1923, 0.2019, 0.8084], ["O", 0.6483, 0.8531, 0.8389], ["O", 0.1893, 0.3336, 0.6628], ["O", 0.4728, 0.524, 0.8478], ["O", 0.8383, 0.1612, 0.9616], ["Sc", 0.4898, 0.8803, 0.8156], ["Sc", 0.312, 0.4996, 0.9327], ["O", 0.3062, 0.6986, 0.8367], ["O", 0.9957, 0.0186, 0.8443], ["O", 0.6358, 0.5116, 0.8984], ["Sc", 0.0113, 0.0988, 0.7502], ["O", 0.6703, 0.3588, 0.6639], ["O", 0.143, 0.2565, 0.7234], ["O", 0.4852, 0.3939, 0.7194], ["Sc", 0.9571, 0.34, 0.931], ["O", 0.5267, 0.8412, 0.72], ["O", 0.8563, 0.1726, 0.846], ["O", 0.9335, 0.3325, 0.7275], ["Sc", 0.2984, 0.2643, 0.6968], ["O", 0.7963, 0.6634, 0.8506], ["O", 0.9833, 0.8276, 0.719], ["O", 0.9442, 0.5053, 0.8441], ["O", 0.6435, 0.1624, 0.7169], ["Sc", 0.974, 0.3491, 0.8183], ["O", 0.9859, 0.6795, 0.9003], ["O", 0.9956, 0.9908, 0.9612], ["O", 0.1342, 0.8259, 0.8478], ["O", 0.989, 0.4845, 0.9624], ["O", 0.2874, 0.196, 0.85], ["Sc", 0.0122, 0.8139, 0.9358], ["Sc", 0.5145, 0.18, 0.939], ["O", 0.34, 0.6697, 0.9613], ["Sc", 0.8054, 0.3303, 0.6942], ["O", 0.6608, 0.3342, 0.9627], ["Sc", 0.974, 0.8456, 0.8687], ["Sc", 0.8451, 0.7164, 0.7535], ["O", 0.4928, 0.6668, 0.9096], ["O", 0.1684, 0.8344, 0.6635], ["O", 0.3422, 0.1647, 0.6612], ["Sc", 0.6915, 0.1307, 0.8738], ["Sc", 0.6555, 0.6437, 0.9346], ["O", 0.1559, 0.3611, 0.8385], ["Sc", 0.3053, 0.0239, 0.7586], ["Sc", 0.6571, 0.5075, 0.6942], ["O", 0.8128, 0.8188, 0.9061], ["Sc", 0.0237, 0.6888, 0.6953], ["O", 0.3489, 0.5602, 0.7244], ["Sc", 0.8171, 0.9924, 0.9315], ["Sc", 0.3321, 0.5363, 0.8166], ["O", 0.6632, 0.8301, 0.9611], ["Sc", 0.3377, 0.9978, 0.6886], ["Sc", 0.4689, 0.5012, 0.7554], ["O", 0.84, 0.8819, 0.776], ["O", 0.1654, 0.3276, 0.9618], ["Y", 0.7676, 0.5168, 0.8108], ["O", 0.4967, 0.002, 0.9617], ["O", 0.8201, 0.1786, 0.6647], ["O", 0.8209, 0.9965, 0.7211], ["O", 0.1253, 0.9898, 0.9038], ["O", 0.84, 0.679, 0.6648], ["O", 0.0003, 0.0045, 0.6624], ["Sc", 0.4908, 0.6739, 0.6913], ["O", 0.9568, 0.6577, 0.7828], ["O", 0.4689, 0.6991, 0.7795], ["Sc", 0.6624, 0.1795, 0.7638], ["O", 0.3349, 0.1656, 0.9615], ["O", 0.1243, 0.62, 0.7251], ["O", 0.3173, 0.8907, 0.7261], ["O", 0.5187, 0.0374, 0.8451], ["Sc", 0.8341, 0.0024, 0.8159], ["Sc", 0.4399, 0.3598, 0.8772], ["O", 0.1253, 0.526, 0.7894], ["O", 0.2802, 0.3203, 0.905], ["O", 0.6758, 0.691, 0.7194], ["O", 0.6629, 0.5629, 0.7754], ["O", 0.3348, 0.8515, 0.9009], ["O", 0.9874, 0.1641, 0.9112], ["O", 0.8149, 0.3527, 0.7882], ["O", 0.1509, 0.0589, 0.7763], ["O", 0.3292, 0.6536, 0.664], ["O", 0.656, 0.9957, 0.9082], ["Sc", 0.8176, 0.5076, 0.8841], ["O", 0.2824, 0.1003, 0.7183], ["Sc", 0.3266, 0.7315, 0.7463], ["Sc", 0.1651, 0.1552, 0.9349], ["Sc", 0.0917, 0.2044, 0.8706], ["O", 0.4915, 0.2042, 0.8947], ["O", 0.5108, 0.519, 0.6633], ["O", 0.9914, 0.1843, 0.7909], ["Y", 0.1704, 0.6551, 0.8794], ["Sc", 0.8584, 0.8687, 0.6911], ["Sc", 0.6635, 0.0132, 0.6935], ["O", 0.1613, 0.8324, 0.963], ["O", 0.9943, 0.4994, 0.6659], ["O", 0.8298, 0.6742, 0.962]]}, "structure_after_r2scan": {"lattice_angstrom": [[9.228, 5.328, 0.0], [-9.228, 5.328, 0.0], [0.0, 0.0, 43.798]], "sites_fractional": [["Si", 0.0007, 0.5008, 0.6282], ["Si", 0.1674, 0.8343, 0.6256], ["Si", 0.0028, 0.0035, 0.6259], ["Si", 0.1729, 0.3334, 0.6263], ["Si", 0.3325, 0.6654, 0.6264], ["Si", 0.3353, 0.1666, 0.6245], ["Si", 0.5017, 0.5037, 0.6255], ["Si", 0.6682, 0.836, 0.6256], ["Si", 0.502, 0.9996, 0.625], ["Si", 0.6662, 0.338, 0.6263], ["Si", 0.8367, 0.6706, 0.6267], ["Si", 0.8334, 0.1704, 0.6271], ["C", 0.1659, 0.6661, 0.6125], ["C", 0.3348, 0.9992, 0.611], ["C", 0.1687, 0.1671, 0.6109], ["C", 0.3351, 0.5015, 0.6112], ["C", 0.5004, 0.8324, 0.6115], ["C", 0.501, 0.3365, 0.6114], ["C", 0.6699, 0.6698, 0.6119], ["C", 0.8341, 0.0037, 0.6122], ["C", 0.6675, 0.1704, 0.612], ["C", 0.8358, 0.5028, 0.6126], ["C", 0.0014, 0.8353, 0.6117], ["C", 0.003, 0.3351, 0.6134], ["Si", 0.166, 0.6659, 0.5688], ["Si", 0.3333, 0.9994, 0.5681], ["Si", 0.1668, 0.1667, 0.5682], ["Si", 0.3336, 0.5001, 0.5683], ["Si", 0.4999, 0.8327, 0.5684], ["Si", 0.5002, 0.334, 0.5683], ["Si", 0.6674, 0.6673, 0.5685], ["Si", 0.8333, 0.0008, 0.5687], ["Si", 0.6669, 0.1675, 0.5686], ["Si", 0.8342, 0.5007, 0.5689], ["Si", 0.0, 0.8333, 0.5685], ["Si", 0.0004, 0.3337, 0.5692], ["C", 0.1667, 0.5, 0.554], ["C", 0.3333, 0.8333, 0.554], ["C", 0.1667, 1.0, 0.554], ["C", 0.3333, 0.3333, 0.554], ["C", 0.5, 0.6667, 0.554], ["C", 0.5, 0.1667, 0.554], ["C", 0.6667, 0.5, 0.554], ["C", 0.8333, 0.8333, 0.554], ["C", 0.6667, 1.0, 0.554], ["C", 0.8333, 0.3333, 0.554], ["C", 0.0, 0.6667, 0.554], ["C", 0.0, 0.1667, 0.554], ["Si", 0.1667, 0.5, 0.5107], ["Si", 0.3333, 0.8333, 0.5107], ["Si", 0.1667, 1.0, 0.5107], ["Si", 0.3333, 0.3333, 0.5107], ["Si", 0.5, 0.6667, 0.5107], ["Si", 0.5, 0.1667, 0.5107], ["Si", 0.6667, 0.5, 0.5107], ["Si", 0.8333, 0.8333, 0.5107], ["Si", 0.6667, 1.0, 0.5107], ["Si", 0.8333, 0.3333, 0.5107], ["Si", 0.0, 0.6667, 0.5107], ["Si", 0.0, 0.1667, 0.5107], ["C", 0.1667, 0.6667, 0.4963], ["C", 0.3333, 0.0, 0.4963], ["C", 0.1667, 0.1667, 0.4963], ["C", 0.3333, 0.5, 0.4963], ["C", 0.5, 0.8333, 0.4963], ["C", 0.5, 0.3333, 0.4963], ["C", 0.6667, 0.6667, 0.4963], ["C", 0.8333, 0.0, 0.4963], ["C", 0.6667, 0.1667, 0.4963], ["C", 0.8333, 0.5, 0.4963], ["C", 0.0, 0.8333, 0.4963], ["C", 0.0, 0.3333, 0.4963], ["Si", 0.1667, 0.6667, 0.4532], ["Si", 0.3333, 0.0, 0.4532], ["Si", 0.1667, 0.1667, 0.4532], ["Si", 0.3333, 0.5, 0.4532], ["Si", 0.5, 0.8333, 0.4532], ["Si", 0.5, 0.3333, 0.4532], ["Si", 0.6667, 0.6667, 0.4532], ["Si", 0.8333, 0.0, 0.4532], ["Si", 0.6667, 0.1667, 0.4532], ["Si", 0.8333, 0.5, 0.4532], ["Si", 0.0, 0.8333, 0.4532], ["Si", 0.0, 0.3333, 0.4532], ["C", 1.0, 0.5, 0.439], ["C", 0.1667, 0.8333, 0.439], ["C", 0.0, 0.0, 0.439], ["C", 0.1667, 0.3333, 0.439], ["C", 0.3333, 0.6667, 0.439], ["C", 0.3333, 0.1667, 0.439], ["C", 0.5, 0.5, 0.439], ["C", 0.6667, 0.8333, 0.439], ["C", 0.5, 1.0, 0.439], ["C", 0.6667, 0.3333, 0.439], ["C", 0.8333, 0.6667, 0.439], ["C", 0.8333, 0.1667, 0.439], ["Si", 1.0, 0.5, 0.3957], ["Si", 0.1667, 0.8333, 0.3957], ["Si", 0.0, 0.0, 0.3957], ["Si", 0.1667, 0.3333, 0.3957], ["Si", 0.3333, 0.6667, 0.3957], ["Si", 0.3333, 0.1667, 0.3957], ["Si", 0.5, 0.5, 0.3957], ["Si", 0.6667, 0.8333, 0.3957], ["Si", 0.5, 1.0, 0.3957], ["Si", 0.6667, 0.3333, 0.3957], ["Si", 0.8333, 0.6667, 0.3957], ["Si", 0.8333, 0.1667, 0.3957], ["C", 0.1667, 0.6667, 0.3813], ["C", 0.3333, 0.0, 0.3813], ["C", 0.1667, 0.1667, 0.3813], ["C", 0.3333, 0.5, 0.3813], ["C", 0.5, 0.8333, 0.3813], ["C", 0.5, 0.3333, 0.3813], ["C", 0.6667, 0.6667, 0.3813], ["C", 0.8333, 0.0, 0.3813], ["C", 0.6667, 0.1667, 0.3813], ["C", 0.8333, 0.5, 0.3813], ["C", 0.0, 0.8333, 0.3813], ["C", 0.0, 0.3333, 0.3813], ["H", 0.1667, 0.6667, 0.3569], ["H", 0.3333, 0.0, 0.3569], ["H", 0.1667, 0.1667, 0.3569], ["H", 0.3333, 0.5, 0.3569], ["H", 0.5, 0.8333, 0.3569], ["H", 0.5, 0.3333, 0.3569], ["H", 0.6667, 0.6667, 0.3569], ["H", 0.8333, 0.0, 0.3569], ["H", 0.6667, 0.1667, 0.3569], ["H", 0.8333, 0.5, 0.3569], ["H", 0.0, 0.8333, 0.3569], ["H", 0.0, 0.3333, 0.3569], ["Si", 0.9979, 0.4973, 0.9989], ["Si", 0.1658, 0.8316, 0.9999], ["Si", 0.9969, 0.9953, 0.0], ["Si", 0.164, 0.3315, 0.9999], ["Si", 0.3315, 0.6657, 0.9991], ["Si", 0.3341, 0.1652, 0.9999], ["Si", 0.4956, 0.4975, 0.9996], ["Si", 0.6642, 0.831, 0.9993], ["Si", 0.4992, 0.9992, 0.9998], ["Si", 0.6669, 0.3342, 1.0], ["Si", 0.8318, 0.665, 1.0], ["Si", 0.8329, 0.165, 0.9992], ["C", 0.1655, 0.6649, 0.0137], ["C", 0.3331, 0.9991, 0.0141], ["C", 0.1653, 0.164, 0.0133], ["C", 0.3305, 0.4986, 0.0139], ["C", 0.499, 0.8324, 0.0136], ["C", 0.4985, 0.3327, 0.014], ["C", 0.6641, 0.6646, 0.0137], ["C", 0.8315, 0.9973, 0.0136], ["C", 0.6665, 0.1659, 0.0138], ["C", 0.8329, 0.4999, 0.014], ["C", 0.9984, 0.8313, 0.0144], ["C", 0.9985, 0.331, 0.0141], ["Si", 0.1664, 0.6661, 0.057], ["Si", 0.3334, 0.9999, 0.0573], ["Si", 0.1664, 0.166, 0.0572], ["Si", 0.3325, 0.4998, 0.0572], ["Si", 0.4998, 0.8332, 0.0571], ["Si", 0.4997, 0.3332, 0.0573], ["Si", 0.6661, 0.6663, 0.0572], ["Si", 0.8328, 0.9994, 0.0572], ["Si", 0.6668, 0.1665, 0.0571], ["Si", 0.8334, 0.5001, 0.0572], ["Si", 0.9995, 0.8328, 0.0574], ["Si", 0.9997, 0.333, 0.0572], ["C", 0.1667, 0.5, 0.0717], ["C", 0.3333, 0.8333, 0.0717], ["C", 0.1667, 1.0, 0.0717], ["C", 0.3333, 0.3333, 0.0717], ["C", 0.5, 0.6667, 0.0717], ["C", 0.5, 0.1667, 0.0717], ["C", 0.6667, 0.5, 0.0717], ["C", 0.8333, 0.8333, 0.0717], ["C", 0.6667, 1.0, 0.0717], ["C", 0.8333, 0.3333, 0.0717], ["C", 0.0, 0.6667, 0.0717], ["C", 0.0, 0.1667, 0.0717], ["Si", 0.1667, 0.5, 0.115], ["Si", 0.3333, 0.8333, 0.115], ["Si", 0.1667, 1.0, 0.115], ["Si", 0.3333, 0.3333, 0.115], ["Si", 0.5, 0.6667, 0.115], ["Si", 0.5, 0.1667, 0.115], ["Si", 0.6667, 0.5, 0.115], ["Si", 0.8333, 0.8333, 0.115], ["Si", 0.6667, 1.0, 0.115], ["Si", 0.8333, 0.3333, 0.115], ["Si", 0.0, 0.6667, 0.115], ["Si", 0.0, 0.1667, 0.115], ["C", 0.1667, 0.6667, 0.1294], ["C", 0.3333, 0.0, 0.1294], ["C", 0.1667, 0.1667, 0.1294], ["C", 0.3333, 0.5, 0.1294], ["C", 0.5, 0.8333, 0.1294], ["C", 0.5, 0.3333, 0.1294], ["C", 0.6667, 0.6667, 0.1294], ["C", 0.8333, 0.0, 0.1294], ["C", 0.6667, 0.1667, 0.1294], ["C", 0.8333, 0.5, 0.1294], ["C", 0.0, 0.8333, 0.1294], ["C", 0.0, 0.3333, 0.1294], ["Si", 0.1667, 0.6667, 0.1725], ["Si", 0.3333, 0.0, 0.1725], ["Si", 0.1667, 0.1667, 0.1725], ["Si", 0.3333, 0.5, 0.1725], ["Si", 0.5, 0.8333, 0.1725], ["Si", 0.5, 0.3333, 0.1725], ["Si", 0.6667, 0.6667, 0.1725], ["Si", 0.8333, 0.0, 0.1725], ["Si", 0.6667, 0.1667, 0.1725], ["Si", 0.8333, 0.5, 0.1725], ["Si", 0.0, 0.8333, 0.1725], ["Si", 0.0, 0.3333, 0.1725], ["C", 1.0, 0.5, 0.1867], ["C", 0.1667, 0.8333, 0.1867], ["C", 0.0, 0.0, 0.1867], ["C", 0.1667, 0.3333, 0.1867], ["C", 0.3333, 0.6667, 0.1867], ["C", 0.3333, 0.1667, 0.1867], ["C", 0.5, 0.5, 0.1867], ["C", 0.6667, 0.8333, 0.1867], ["C", 0.5, 1.0, 0.1867], ["C", 0.6667, 0.3333, 0.1867], ["C", 0.8333, 0.6667, 0.1867], ["C", 0.8333, 0.1667, 0.1867], ["Si", 1.0, 0.5, 0.23], ["Si", 0.1667, 0.8333, 0.23], ["Si", 0.0, 0.0, 0.23], ["Si", 0.1667, 0.3333, 0.23], ["Si", 0.3333, 0.6667, 0.23], ["Si", 0.3333, 0.1667, 0.23], ["Si", 0.5, 0.5, 0.23], ["Si", 0.6667, 0.8333, 0.23], ["Si", 0.5, 1.0, 0.23], ["Si", 0.6667, 0.3333, 0.23], ["Si", 0.8333, 0.6667, 0.23], ["Si", 0.8333, 0.1667, 0.23], ["C", 0.1667, 0.6667, 0.2444], ["C", 0.3333, 0.0, 0.2444], ["C", 0.1667, 0.1667, 0.2444], ["C", 0.3333, 0.5, 0.2444], ["C", 0.5, 0.8333, 0.2444], ["C", 0.5, 0.3333, 0.2444], ["C", 0.6667, 0.6667, 0.2444], ["C", 0.8333, 0.0, 0.2444], ["C", 0.6667, 0.1667, 0.2444], ["C", 0.8333, 0.5, 0.2444], ["C", 0.0, 0.8333, 0.2444], ["C", 0.0, 0.3333, 0.2444], ["H", 0.1667, 0.6667, 0.2688], ["H", 0.3333, 0.0, 0.2688], ["H", 0.1667, 0.1667, 0.2688], ["H", 0.3333, 0.5, 0.2688], ["H", 0.5, 0.8333, 0.2688], ["H", 0.5, 0.3333, 0.2688], ["H", 0.6667, 0.6667, 0.2688], ["H", 0.8333, 0.0, 0.2688], ["H", 0.6667, 0.1667, 0.2688], ["H", 0.8333, 0.5, 0.2688], ["H", 0.0, 0.8333, 0.2688], ["H", 0.0, 0.3333, 0.2688], ["O", 0.8071, 0.3208, 0.9], ["Sc", 0.6245, 0.6911, 0.8682], ["Y", 0.3236, 0.0078, 0.869], ["O", 0.505, 0.9935, 0.6624], ["Sc", 0.4695, 0.8368, 0.9299], ["O", 0.1466, 0.4791, 0.9087], ["O", 0.4887, 0.5014, 0.9619], ["Sc", 0.9606, 0.4778, 0.7568], ["O", 0.6687, 0.839, 0.6642], ["O", 0.302, 0.833, 0.7842], ["O", 0.4839, 0.1429, 0.7757], ["O", 0.8325, 0.5202, 0.7199], ["Sc", 0.1351, 0.6992, 0.81], ["Y", 0.1243, 0.416, 0.7013], ["Sc", 0.6534, 0.8403, 0.7539], ["O", 0.6561, 0.9912, 0.7837], ["O", 0.3258, 0.3731, 0.7888], ["Sc", 0.1824, 0.188, 0.8086], ["O", 0.64, 0.8379, 0.8378], ["O", 0.1913, 0.3316, 0.6632], ["O", 0.4707, 0.5136, 0.8478], ["O", 0.8388, 0.1596, 0.9617], ["Sc", 0.4842, 0.8716, 0.8148], ["Sc", 0.3141, 0.498, 0.933], ["O", 0.3011, 0.6883, 0.8363], ["O", 0.9921, 0.0131, 0.8444], ["O", 0.6339, 0.5069, 0.899], ["Sc", 0.003, 0.0811, 0.7505], ["O", 0.6694, 0.3562, 0.664], ["O", 0.137, 0.239, 0.7237], ["O", 0.4881, 0.3903, 0.7192], ["Sc", 0.9594, 0.338, 0.9314], ["O", 0.5177, 0.8343, 0.7198], ["O", 0.8353, 0.1589, 0.8445], ["O", 0.9157, 0.3141, 0.7291], ["Sc", 0.3, 0.2588, 0.6969], ["O", 0.7939, 0.6562, 0.8513], ["O", 0.9824, 0.8256, 0.7201], ["O", 0.9404, 0.498, 0.8448], ["O", 0.6329, 0.1512, 0.7158], ["Sc", 0.9652, 0.3362, 0.819], ["O", 0.9856, 0.6765, 0.9005], ["O", 0.995, 0.9893, 0.9614], ["O", 0.1316, 0.8181, 0.8478], ["O", 0.9905, 0.4845, 0.9623], ["O", 0.2854, 0.1879, 0.8508], ["Sc", 0.0113, 0.812, 0.9358], ["Sc", 0.5179, 0.1786, 0.9388], ["O", 0.3404, 0.6679, 0.9615], ["Sc", 0.7991, 0.3251, 0.6942], ["O", 0.6604, 0.3318, 0.9628], ["Sc", 0.9709, 0.8395, 0.8684], ["Sc", 0.8382, 0.7023, 0.7529], ["O", 0.4934, 0.6648, 0.9097], ["O", 0.1699, 0.8346, 0.6634], ["O", 0.3422, 0.1599, 0.6614], ["Sc", 0.6816, 0.1278, 0.8742], ["Sc", 0.6561, 0.6422, 0.9349], ["O", 0.1488, 0.3478, 0.8392], ["Sc", 0.2962, 0.0072, 0.7579], ["Sc", 0.6592, 0.5072, 0.6938], ["O", 0.813, 0.8158, 0.9065], ["Sc", 0.0452, 0.6973, 0.6978], ["O", 0.3427, 0.546, 0.7232], ["Sc", 0.8169, 0.9914, 0.9314], ["Sc", 0.325, 0.5235, 0.8165], ["O", 0.6633, 0.8293, 0.961], ["Sc", 0.3448, 0.9965, 0.6883], ["Sc", 0.4617, 0.4891, 0.7555], ["O", 0.8347, 0.871, 0.7756], ["O", 0.1656, 0.3268, 0.9618], ["Y", 0.7615, 0.5081, 0.8113], ["O", 0.4977, 0.0017, 0.9617], ["O", 0.8207, 0.1767, 0.6651], ["O", 0.8143, 0.9866, 0.7211], ["O", 0.1247, 0.9904, 0.9034], ["O", 0.8389, 0.6775, 0.6651], ["O", 0.9994, 0.0026, 0.6628], ["Sc", 0.4848, 0.666, 0.6905], ["O", 0.9504, 0.647, 0.7833], ["O", 0.4605, 0.6827, 0.7783], ["Sc", 0.6619, 0.1684, 0.7628], ["O", 0.3389, 0.1657, 0.9614], ["O", 0.1171, 0.5961, 0.7267], ["O", 0.2775, 0.8583, 0.7229], ["O", 0.5097, 0.0242, 0.8449], ["Sc", 0.8249, 0.9922, 0.8156], ["Sc", 0.4419, 0.3525, 0.8773], ["O", 0.1164, 0.5119, 0.7905], ["O", 0.2854, 0.3158, 0.9058], ["O", 0.6727, 0.6855, 0.7196], ["O", 0.6562, 0.5515, 0.7757], ["O", 0.331, 0.8448, 0.9012], ["O", 0.9905, 0.1625, 0.9116], ["O", 0.8053, 0.3418, 0.7893], ["O", 0.147, 0.0466, 0.7766], ["O", 0.3313, 0.6562, 0.6636], ["O", 0.6544, 0.9932, 0.9082], ["Sc", 0.8175, 0.5037, 0.8845], ["O", 0.2973, 0.1011, 0.7189], ["Sc", 0.3198, 0.7177, 0.7451], ["Sc", 0.1661, 0.1536, 0.9361], ["Sc", 0.1005, 0.1959, 0.8719], ["O", 0.5021, 0.1988, 0.8932], ["O", 0.5106, 0.516, 0.6633], ["O", 0.9855, 0.1724, 0.791], ["Y", 0.1679, 0.648, 0.8792], ["Sc", 0.8582, 0.8622, 0.6907], ["Sc", 0.6631, 0.0064, 0.693], ["O", 0.1614, 0.8344, 0.963], ["O", 0.9946, 0.4968, 0.6669], ["O", 0.8302, 0.6738, 0.9621]]}, "definitions": "The barrier for holes is the channel's valence edge less the insulator's, and that for electrons is the insulator's conduction edge less the channel's. By our own rule, the glass's valence edge passes over one filled level for every 20 anions, which in oxides usually puts it 0.2 to 0.7 eV under the highest, and with nitrogen can put it further. Its conduction edge passes over up to as many empty levels that are spread over fewer than ten atoms.", "run_times": ["r²SCAN and HSE06 on the channel's crystal (8 atoms): 8 s on 16 vCPUs (Intel Xeon).", "melt, quench and vibrations of the glass with PET-MAD, 6 runs (105 atoms): 2,386 to 2,603 s each on 4 vCPUs (AMD EPYC).", "r²SCAN relaxation of the glass in the DFT code, 6 runs (105 atoms): 114 to 541 s each on 16 vCPUs (AMD EPYC, Intel Xeon).", "levels of the glass in the DFT code, once with HSE06 and twice with dielectric-dependent PBE0, 6 runs (105 atoms): 215 to 831 s each on 16 vCPUs (AMD EPYC, Intel Xeon).", "melt and quench of the insulator on the channel with PET-MAD, 10 runs (280 atoms): 1,102 to 3,342 s each on 16 vCPUs (AMD EPYC).", "r²SCAN relaxation of the stack in the DFT code, 10 runs (376 atoms): 159 to 550 s each on 16 vCPUs (AMD EPYC, Intel Xeon)."]}